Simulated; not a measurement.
{"formula": "Ti3TaIn2", "space_group": "P4/mmm", "property": "magnetic ground state among collinear orders", "method": {"name": "r²SCAN", "program": "dft", "known_error": "On metals with no moment on V to Ni or in an f shell in our tests, it told rightly whether a magnet has a net moment or is an antiferromagnet in 4 of 7, gave moments to 7 of 18 that have no magnetic order, and made weak magnets' moments several times too large. Its competing phases and elements may have used one too. Put on one zero, their energies agreed within 0.13 meV per atom in nine of ten, but about one magnetic run in fifty ended in another state."}, "notes": ["The moments are spins alone, and a site's is that within a sphere whose radius is about 0.4 of its atom's shortest bond.", "A label such as Ti1 counts that element's sites, in the structure's order.", "The values with spin–orbit coupling rest on a further run, with no atom moved and the spins started along c. All the others leave it out."], "caution": "Some of these results are doubtful; see the notes after them.", "structure": {"cell": {"a": 3.312, "c": 10.168}, "sites": [["Ti", "1a", 0, 0, 0], ["Ti", "2g", 0, 0, 0.3512], ["Ta", "1d", 0.5, 0.5, 0.5], ["In", "2h", 0.5, 0.5, 0.1777]], "relaxed_in": "r²SCAN", "starting_structure": "a calculated one from the Alexandria database"}, "values": {"magnetic_order": "antiferromagnetic", "kind_of_order_is_decided_in_this_method": true, "net_moment_μB_per_formula_unit": 0.0, "site_moments_μB": {"Ti1": [0.25, -0.25], "Ti2": [0.56, -0.56]}, "with_spin_orbit": {"sizes_of_spin_moments_μB": {"Ti": {"from": 0.24, "to": 0.52}}}, "without_it_on_the_same_k_points": {"sizes_of_spin_moments_μB": {"Ti": {"from": 0.24, "to": 0.54}}}, "list_of_orders": [{"order": "the ground state's order (spins opposed in all of the Ti2–Ti2 pairs at 3.00 Å and all of the Ti1–Ti1 pairs at 3.31 Å)", "energy_meV_per_magnetic_atom": -5.3}, {"order": "spins opposed in half of the Ti1–Ti1 pairs at 3.31 Å (0.4 μB on only 1/3 of the Ti)", "energy_meV_per_magnetic_atom": -1.2}, {"order": "spins opposed in half of the Ti1–Ti1 pairs at 3.31 Å (0.3 μB on only 1/3 of the Ti)", "energy_meV_per_magnetic_atom": -0.6}, {"order": "no moments", "energy_meV_per_magnetic_atom": 0}]}, "ground_state": {"method": "r²SCAN", "program": "dft", "energy_above_hull_meV_per_atom": 14}, "notes_on_the_results": {"notes": ["By their coarse meshes of k-points, the list's energies can be several meV off.", "Spins are opposed in all of the Ti2–Ti2 pairs at 3.03 Å and in all at 3.31 Å. Only some starts reach its moments, and DFT often gives such a metal moments that the real one lacks, so this one's may not be real.", "This is the lowest state found from nine collinear starts. The list's distances and energies, per magnetic atom, are from rougher runs with fewer k-points, on the structure relaxed from parallel spins. With the two compared states relaxed and with the full k-points, this state lies 4.9 meV per magnetic atom below the state without moments. The atoms that count as magnetic here are 2/3 of the Ti."]}}